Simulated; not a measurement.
{"formula": "ScCuIn2", "space_group": "I4/mmm", "property": "Bader charges", "method": {"name": "r²SCAN, with Bader's analysis of the density", "program": "our DFT code", "known_error": "In our tests on over 100 crystals, our DFT code's and VASP's mean charges of an element differed by 0.01 e in the median, and by about 0.3 e at most, in perchlorates, where our DFT code's match a calculation with all the electrons."}, "notes": ["Sites are numbered by element in the order of the structure's list, and are given only where an element's atoms differ by 0.05 e or more.", "A Bader charge is not an oxidation state: in a salt it's usually smaller, and in an alloy it also counts how the atoms share the space.", "Our own script averages the atoms' charges, and gives any maximum of the density on a bond between two like atoms of a non-metal or metalloid to those atoms.", "Electrons between the atoms, as in an electride, count as an atom's unless the density has a maximum there."], "structure": {"cell": {"a": 4.445, "c": 15.712}, "sites": [["Sc", "4e", 0, 0, 0.1372], ["Cu", "4d", 0, 0.5, 0.25], ["In", "4c", 0, 0.5, 0], ["In", "4e", 0, 0, 0.3465]], "relaxed_in": "r²SCAN", "starting_structure": "a calculated one from the Alexandria database"}, "values": {"mean_charges_e": {"Sc": 1.44, "Cu": -0.67, "In": -0.39}, "charges_of_unlike_sites_e": {"In1": -0.46, "In2": -0.31}, "mean_basin_volumes_Å3": {"Sc": 12.1, "Cu": 17.1, "In": 24.2}}, "ground_state": {"method": "r²SCAN", "program": "our DFT code", "energy_above_hull_meV_per_atom": 11, "magnetic_order": "none"}, "run_times": {"this_property": ["Our DFT code, r²SCAN single point with Bader charges (8 atoms, 576 k-points): 19 s on 4 vCPUs (AMD EPYC)."]}}